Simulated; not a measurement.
{"formula": "Mg6VO8", "space_group": "Fm-3m", "property": "orbital make-up of the electronic states", "method": {"name": "r²SCAN+U (U = 1 eV on V), with Löwdin's projections of the states", "program": "our DFT code", "known_error": "In our tests on eleven compounds of Cr to Ni, VASP's U, which acts on other orbitals than our DFT code's, gave the d states 1 to 9 points more of the valence edge, in one made the lowest empty state another band's, and moved the d states' centre up by up to 0.4 eV and the anion's p down by up to 0.6 in the five where those were compared, while another choice of orbitals often changes a share by 10 to 60% of itself."}, "notes": ["Our DFT code projects the states on free atoms' orbitals, made orthogonal by Löwdin's method, and our own script averages over energy, so counts and shares are approximate.", "A shell's centre is the mean energy of the middle 80% of its filled states, over all its element's atoms, and its marks are the means around their 10% and 90% points. Its count includes its share of the bonds, so a formally empty shell has one too.", "What a shell has below the lowest energy that is counted, as in the 2s bands of N, O and F, is left out, so its count can be short.", "Energies are from the valence-band top, and states are counted down to −12 eV. A shell may have gaps between its marks, so its centre is a mean and needn't be a level. Weight in a distant band can pull a mark far out, and the centre too.", "The U lowers the filled states of the shell that it acts on and raises the empty ones, so these figures depend on its size.", "The shares of the highest filled and the lowest empty state are means over any states that are degenerate with them. Those within 0.3 eV can differ, since a flatter band nearby can outweigh that state.", "The rest of the states lies in shells that aren't named, such as most elements' outer s, or in no orbital, as between the atoms. Most metals' empty p shells aren't projected on, so their neighbours' counts and shares take in part of that weight.", "The remaining notes are on the crystal's structure and ground state.", "r²SCAN+U can choose the wrong magnetic order, or give one to a crystal that really has none.", "A U can give moments to a compound with one d electron that really has none, as it does the metal SrVO₃, and VO₂, whose ions really pair."], "caution": "The crystal's structure or ground state is in some doubt; see the notes after the results.", "structure": {"cell": {"a": 8.399}, "sites": [["Mg", "24d", 0, 0.25, 0.25], ["V", "4a", 0, 0, 0], ["O", "8c", 0.25, 0.25, 0.25], ["O", "24e", 0.2305, 0, 0]], "relaxed_in": "r²SCAN+U (U = 1 eV on V)", "starting_structure": "a calculated one from the Alexandria database"}, "values": {"filled_shells": {"V 3d": {"electrons_per_atom": 2.9, "centre_eV": -3.89, "lower_mark_eV": -6.2, "upper_mark_eV": -0.2}, "O 2p": {"electrons_per_atom": 5.4, "centre_eV": -3.75, "lower_mark_eV": -5.7, "upper_mark_eV": -2.3}}, "shares_within_0.3_eV_of_the_valence_band_top_percent": {"V 3d": 68, "O 2p": 28, "the rest": 4}, "shares_within_0.3_eV_of_the_conduction_band_bottom_percent": {"V 3d": 79, "O 2p": 17, "the rest": 4}, "shares_of_the_highest_filled_state_percent": {"V 3d": 66, "O 2p": 31, "the rest": 2}, "shares_of_the_lowest_empty_state_percent": {"V 3d": 82, "O 2p": 12, "the rest": 6}, "other_spins_edge_below_the_valence_band_top_eV": 1.8, "other_spins_edge_above_the_conduction_band_bottom_eV": 0.7, "top_and_bottom_have_opposite_spins": false}, "ground_state": {"method": "r²SCAN+U", "program": "our DFT code", "energy_above_hull_meV_per_atom": 25, "magnetic_order": "ferromagnetic", "kind_of_order_is_decided_in_this_method": false}, "notes_on_the_results": {"notes": ["The remaining notes are on the crystal's structure and ground state.", "The magnetic order is undecided, since the lowest states are too close to rank with confidence.", "The gap depends on the order: in r²SCAN+U and on the same k-points, another state, with opposed spins and no net moment, has a gap that is 0.22 eV wider.", "The electrons with a U may settle in several states, and this is the lowest that a search found in this cell."]}, "run_times": {"this_property": ["Our DFT code, r²SCAN+U single point with density of states (15 atoms, 6×6×6 k-mesh, 13×13×13 k-mesh for the density of states, spin-polarised): 44 s on 16 vCPUs (AMD EPYC)."]}}